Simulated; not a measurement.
{"series": "On fluorides and fluorinated surfaces, CH₃COCl hands one Cl to a metal atom, and leaves with one of the surface's halogen atoms", "what_changes": "the surface", "about": "These values are gathered from the members' own records, and the series may have further members that aren't given here. A pair of members is compared in the methods that have both. The methods disagree on it if two put it in opposite orders, each by more than any stated margin, and it's otherwise too close to tell if one is within that margin. Signs are counted likewise. A percentage is null where the mean size is within the margin. Agreement between methods doesn't show that they're right.", "quantities": [{"quantity": "the barrier from the lowest earlier minimum on the surface to the saddle, in eV", "methods_and_checks": ["A model of a step in thermal atomic layer etching. Materials and reagents are varied systematically, so this pair needn't be a known or workable etch. A star marks what is bound to the surface. Each gas is the one written molecule, though some would condense or form dimers, as those of Al and Ga do strongly. Plane-wave PAW DFT on slabs in the DFT code, with no zero-point terms. A learned potential proposed the structures, r²SCAN+rVV10 converged them, and any other method is a single point on those. This sort missed our check against the temperatures at which chlorosilanes begin to exchange Cl for F on fluoride powders, which tests only an order. Over 14 cases, the path's highest point over the free reagent in r²SCAN+rVV10 put 16 of 22 like pairs (73%) in the measured order, where the mark was 75% and chance gives 50%. No other reagent or sort of surface was tested. Si(CH₃)₄, which doesn't react, lay above SiCl₄ on 5 of the 5 fluorides that have both values, where the mark was 5 of 6. No single step's measured barrier was found. RPBE has no dispersion term, so can put a state that dispersion binds, as it does a large adsorbed molecule, far too high. The methods' agreement is therefore also counted without it. A search with twice the effort and another seed led DFT to a highest saddle or a product over 0.1 eV lower in 8 of 28 repeated cases (by up to 1.19 eV), and to another sort of outcome in 3. On bare oxides alone, it found a lower one in 4 of 7. "], "members": [{"member": "LiF(100)", "note": "F* + CH₃COCl → Cl* + CH₃COF. C goes to a bridging F of the same Li atom. A learned potential found a lower route with no saddle. Its own record lists a doubt. Its saddle is very loose, or another motion's.", "r²SCAN+rVV10": 1.27, "HSE06-D3(BJ)": 1.27, "rev-vdW-DF2": 1.23, "RPBE": 1.05, "ωB97M-V": 1.27}, {"member": "fluorinated wurtzite ZnO(10-10), with 11.9 F per nm²", "note": "F* + CH₃COCl → Cl* + CH₃COF. C goes to a bridging F of the same Zn atom. The path starts after a move of one of the surface's F, whose barrier is unknown. It's on the prepared surface, which can rebuild to a lower form. Its own record lists a doubt. It counts from the gas bound at another site.", "r²SCAN+rVV10": 0.22, "HSE06-D3(BJ)": 0.58, "rev-vdW-DF2": 0.48, "RPBE": 1.16, "ωB97M-V": 0.29}, {"member": "fluorinated α-Al₂O₃(0001), with 15.3 F per nm²", "note": "F* + CH₃COCl → Cl* + CH₃COF. C goes to a bridging F of the same Al atom. The path also pulls the metal atom from its site. On its way C₂H₃O is held as a cation, with a Bader charge of +0.9. In r²SCAN+rVV10 this path's own products lie 1.3 eV above the saddle. Its path ends far above the lowest product."}, {"member": "fluorinated β-Ga₂O₃(010), with 11.6 F per nm²", "note": "F* + CH₃COCl → Cl* + CH₃COF. C goes to a terminal F that isn't bonded to that Ga atom. On its way C₂H₃O is held as a cation, with a Bader charge of +0.8. In r²SCAN+rVV10 this path's own products lie 0.4 eV above the saddle. Once the gas had left, the ligand moved to another atom. It's on the prepared surface, which can rebuild to a lower form. Only a part of the step has a saddle."}, {"member": "β-ZrF₄(100)", "note": "F* + CH₃COCl → Cl* + CH₃COF. C goes to a terminal F of the same Zr atom. On its way C₂H₃O is held as a cation, with a Bader charge of +0.9. In r²SCAN+rVV10 this path's own products lie 0.4 eV above the saddle. No path was converged up to one of its minima, so a higher saddle may lie there. Its own record lists a doubt.", "r²SCAN+rVV10": 0.97, "HSE06-D3(BJ)": 0.94, "rev-vdW-DF2": 0.96, "RPBE": 0.74, "ωB97M-V": 1.01}], "agreement": {"margin": 0.03, "all methods but RPBE": {"on_each_member's_sign": {"agree": 3, "disagree": 0}, "on_each_pair's_order": {"agree": 3, "disagree": 0}}, "all methods": {"on_each_member's_sign": {"agree": 3, "disagree": 0}, "on_each_pair's_order": {"agree": 1, "disagree": 2}}, "HSE06-D3(BJ) against r²SCAN+rVV10": {"on_each_member's_sign": {"agree": 3, "disagree": 0}, "on_each_pair's_order": {"agree": 3, "disagree": 0}, "mean_difference": 0.11, "mean_absolute_difference_as_percent_of_the_mean_size": 15.9, "mean_absolute_difference_in_changes_between_members_as_percent_of_their_mean_size": 37.1}, "rev-vdW-DF2 against r²SCAN+rVV10": {"on_each_member's_sign": {"agree": 3, "disagree": 0}, "on_each_pair's_order": {"agree": 3, "disagree": 0}, "mean_difference": 0.07, "mean_absolute_difference_as_percent_of_the_mean_size": 12.6, "mean_absolute_difference_in_changes_between_members_as_percent_of_their_mean_size": 28.6}, "ωB97M-V against r²SCAN+rVV10": {"on_each_member's_sign": {"agree": 3, "disagree": 0}, "on_each_pair's_order": {"agree": 3, "disagree": 0}, "mean_difference": 0.0367, "mean_absolute_difference_as_percent_of_the_mean_size": 4.5, "mean_absolute_difference_in_changes_between_members_as_percent_of_their_mean_size": 6.7}, "RPBE against r²SCAN+rVV10": {"on_each_member's_sign": {"agree": 3, "disagree": 0}, "on_each_pair's_order": {"agree": 1, "disagree": 2}, "mean_difference": 0.163, "mean_absolute_difference_as_percent_of_the_mean_size": 56.5, "mean_absolute_difference_in_changes_between_members_as_percent_of_their_mean_size": 111.4}}}, {"quantity": "the largest rise on the whole way from the reactants to the products, any desorption included, in eV", "methods_and_checks": ["A model of a step in thermal atomic layer etching. Materials and reagents are varied systematically, so this pair needn't be a known or workable etch. A star marks what is bound to the surface. Each gas is the one written molecule, though some would condense or form dimers, as those of Al and Ga do strongly. Plane-wave PAW DFT on slabs in the DFT code, with no zero-point terms. A learned potential proposed the structures, r²SCAN+rVV10 converged them, and any other method is a single point on those. This sort missed our check against the temperatures at which chlorosilanes begin to exchange Cl for F on fluoride powders, which tests only an order. Over 14 cases, the path's highest point over the free reagent in r²SCAN+rVV10 put 16 of 22 like pairs (73%) in the measured order, where the mark was 75% and chance gives 50%. No other reagent or sort of surface was tested. Si(CH₃)₄, which doesn't react, lay above SiCl₄ on 5 of the 5 fluorides that have both values, where the mark was 5 of 6. No single step's measured barrier was found. RPBE has no dispersion term, so can put a state that dispersion binds, as it does a large adsorbed molecule, far too high. The methods' agreement is therefore also counted without it. A search with twice the effort and another seed led DFT to a highest saddle or a product over 0.1 eV lower in 8 of 28 repeated cases (by up to 1.19 eV), and to another sort of outcome in 3. On bare oxides alone, it found a lower one in 4 of 7. "], "members": [{"member": "LiF(100)", "note": "F* + CH₃COCl → Cl* + CH₃COF. C goes to a bridging F of the same Li atom. A learned potential found a lower route with no saddle. Its own record lists a doubt. Its saddle is very loose, or another motion's.", "r²SCAN+rVV10": 1.27, "HSE06-D3(BJ)": 1.27, "rev-vdW-DF2": 1.23, "RPBE": 1.28, "ωB97M-V": 1.27}, {"member": "fluorinated wurtzite ZnO(10-10), with 11.9 F per nm²", "note": "F* + CH₃COCl → Cl* + CH₃COF. C goes to a bridging F of the same Zn atom. The path starts after a move of one of the surface's F, whose barrier is unknown. It's on the prepared surface, which can rebuild to a lower form. In r²SCAN+rVV10 it is the leaving molecule's desorption (with any later settling of the surface), after the exchange, from the most strongly bound state that a separate search found, into which no path was calculated. Along the path alone it's 0.42 eV. Its own record lists a doubt.", "r²SCAN+rVV10": 0.8, "HSE06-D3(BJ)": 0.6, "rev-vdW-DF2": 0.52, "RPBE": 1.16, "ωB97M-V": 0.74}, {"member": "fluorinated α-Al₂O₃(0001), with 15.3 F per nm²", "note": "F* + CH₃COCl → Cl* + CH₃COF. C goes to a bridging F of the same Al atom. The path also pulls the metal atom from its site. On its way C₂H₃O is held as a cation, with a Bader charge of +0.9. In r²SCAN+rVV10 this path's own products lie 1.3 eV above the saddle. Its path ends far above the lowest product."}, {"member": "fluorinated β-Ga₂O₃(010), with 11.6 F per nm²", "note": "F* + CH₃COCl → Cl* + CH₃COF. C goes to a terminal F that isn't bonded to that Ga atom. On its way C₂H₃O is held as a cation, with a Bader charge of +0.8. In r²SCAN+rVV10 this path's own products lie 0.4 eV above the saddle. Once the gas had left, the ligand moved to another atom. Only a part of the step has a saddle, so this path may rise further. It's on the prepared surface, which can rebuild to a lower form. In r²SCAN+rVV10 it is the leaving molecule's desorption (with any later settling of the surface), after the exchange, from the most strongly bound state that a separate search found, into which no path was calculated. Along the path alone it's 0.70 eV. Its own record lists a doubt.", "r²SCAN+rVV10": 1.14, "HSE06-D3(BJ)": 1.01, "rev-vdW-DF2": 0.86, "RPBE": 0.31, "ωB97M-V": 1.1}, {"member": "β-ZrF₄(100)", "note": "F* + CH₃COCl → Cl* + CH₃COF. C goes to a terminal F of the same Zr atom. On its way C₂H₃O is held as a cation, with a Bader charge of +0.9. In r²SCAN+rVV10 this path's own products lie 0.4 eV above the saddle. No path was converged up to one of its minima, so a higher saddle may lie there. Its own record lists a doubt.", "r²SCAN+rVV10": 1.4, "HSE06-D3(BJ)": 1.2, "rev-vdW-DF2": 1.2, "RPBE": 0.76, "ωB97M-V": 1.4}], "agreement": {"margin": 0.03, "all methods but RPBE": {"on_each_member's_sign": {"agree": 4, "disagree": 0}, "on_each_pair's_order": {"agree": 5, "disagree": 1}}, "all methods": {"on_each_member's_sign": {"agree": 4, "disagree": 0}, "on_each_pair's_order": {"agree": 3, "disagree": 3}}, "HSE06-D3(BJ) against r²SCAN+rVV10": {"on_each_member's_sign": {"agree": 4, "disagree": 0}, "on_each_pair's_order": {"agree": 5, "disagree": 1}, "mean_difference": -0.132, "mean_absolute_difference_as_percent_of_the_mean_size": 11.5, "mean_absolute_difference_in_changes_between_members_as_percent_of_their_mean_size": 34.7}, "rev-vdW-DF2 against r²SCAN+rVV10": {"on_each_member's_sign": {"agree": 4, "disagree": 0}, "on_each_pair's_order": {"agree": 5, "disagree": 0, "too_close_to_tell": 1}, "mean_difference": -0.2, "mean_absolute_difference_as_percent_of_the_mean_size": 17.4, "mean_absolute_difference_in_changes_between_members_as_percent_of_their_mean_size": 41.5}, "ωB97M-V against r²SCAN+rVV10": {"on_each_member's_sign": {"agree": 4, "disagree": 0}, "on_each_pair's_order": {"agree": 6, "disagree": 0}, "mean_difference": -0.025, "mean_absolute_difference_as_percent_of_the_mean_size": 2.2, "mean_absolute_difference_in_changes_between_members_as_percent_of_their_mean_size": 11.4}, "RPBE against r²SCAN+rVV10": {"on_each_member's_sign": {"agree": 4, "disagree": 0}, "on_each_pair's_order": {"agree": 3, "disagree": 3}, "mean_difference": -0.275, "mean_absolute_difference_as_percent_of_the_mean_size": 39.9, "mean_absolute_difference_in_changes_between_members_as_percent_of_their_mean_size": 218.7}}}, {"quantity": "the saddle's energy from the gas, in eV", "methods_and_checks": ["A model of a step in thermal atomic layer etching. Materials and reagents are varied systematically, so this pair needn't be a known or workable etch. A star marks what is bound to the surface. Each gas is the one written molecule, though some would condense or form dimers, as those of Al and Ga do strongly. Plane-wave PAW DFT on slabs in the DFT code, with no zero-point terms. A learned potential proposed the structures, r²SCAN+rVV10 converged them, and any other method is a single point on those. This sort missed our check against the temperatures at which chlorosilanes begin to exchange Cl for F on fluoride powders, which tests only an order. Over 14 cases, the path's highest point over the free reagent in r²SCAN+rVV10 put 16 of 22 like pairs (73%) in the measured order, where the mark was 75% and chance gives 50%. No other reagent or sort of surface was tested. Si(CH₃)₄, which doesn't react, lay above SiCl₄ on 5 of the 5 fluorides that have both values, where the mark was 5 of 6. No single step's measured barrier was found. RPBE has no dispersion term, so can put a state that dispersion binds, as it does a large adsorbed molecule, far too high. The methods' agreement is therefore also counted without it. A search with twice the effort and another seed led DFT to a highest saddle or a product over 0.1 eV lower in 8 of 28 repeated cases (by up to 1.19 eV), and to another sort of outcome in 3. On bare oxides alone, it found a lower one in 4 of 7. "], "members": [{"member": "LiF(100)", "note": "F* + CH₃COCl → Cl* + CH₃COF. C goes to a bridging F of the same Li atom. A learned potential found a lower route with no saddle. Its own record lists a doubt. Its saddle is very loose, or another motion's.", "r²SCAN+rVV10": 0.84, "HSE06-D3(BJ)": 0.77, "rev-vdW-DF2": 0.93, "RPBE": 1.28, "ωB97M-V": 0.88}, {"member": "fluorinated wurtzite ZnO(10-10), with 11.9 F per nm²", "note": "F* + CH₃COCl → Cl* + CH₃COF. C goes to a bridging F of the same Zn atom. The path starts after a move of one of the surface's F, whose barrier is unknown. It's on the prepared surface, which can rebuild to a lower form. Its own record lists a doubt.", "r²SCAN+rVV10": -0.58, "HSE06-D3(BJ)": -0.21, "rev-vdW-DF2": -0.21, "RPBE": 0.99, "ωB97M-V": -0.54}, {"member": "fluorinated α-Al₂O₃(0001), with 15.3 F per nm²", "note": "F* + CH₃COCl → Cl* + CH₃COF. C goes to a bridging F of the same Al atom. The path also pulls the metal atom from its site. On its way C₂H₃O is held as a cation, with a Bader charge of +0.9. In r²SCAN+rVV10 this path's own products lie 1.3 eV above the saddle. Its path ends far above the lowest product."}, {"member": "fluorinated β-Ga₂O₃(010), with 11.6 F per nm²", "note": "F* + CH₃COCl → Cl* + CH₃COF. C goes to a terminal F that isn't bonded to that Ga atom. On its way C₂H₃O is held as a cation, with a Bader charge of +0.8. In r²SCAN+rVV10 this path's own products lie 0.4 eV above the saddle. Once the gas had left, the ligand moved to another atom. It's on the prepared surface, which can rebuild to a lower form. Only a part of the step has a saddle."}, {"member": "β-ZrF₄(100)", "note": "F* + CH₃COCl → Cl* + CH₃COF. C goes to a terminal F of the same Zr atom. On its way C₂H₃O is held as a cation, with a Bader charge of +0.9. In r²SCAN+rVV10 this path's own products lie 0.4 eV above the saddle. No path was converged up to one of its minima, so a higher saddle may lie there. Its own record lists a doubt.", "r²SCAN+rVV10": -0.34, "HSE06-D3(BJ)": -0.24, "rev-vdW-DF2": -0.07, "RPBE": 0.76, "ωB97M-V": -0.34}], "agreement": {"margin": 0.03, "all methods but RPBE": {"on_each_member's_sign": {"agree": 3, "disagree": 0}, "on_each_pair's_order": {"agree": 2, "disagree": 0, "too_close_to_tell": 1}}, "all methods": {"on_each_member's_sign": {"agree": 1, "disagree": 2}, "on_each_pair's_order": {"agree": 2, "disagree": 1}}, "HSE06-D3(BJ) against r²SCAN+rVV10": {"on_each_member's_sign": {"agree": 3, "disagree": 0}, "on_each_pair's_order": {"agree": 2, "disagree": 0, "too_close_to_tell": 1}, "mean_difference": 0.133, "mean_absolute_difference_as_percent_of_the_mean_size": 30.7, "mean_absolute_difference_in_changes_between_members_as_percent_of_their_mean_size": 31.0}, "rev-vdW-DF2 against r²SCAN+rVV10": {"on_each_member's_sign": {"agree": 3, "disagree": 0}, "on_each_pair's_order": {"agree": 3, "disagree": 0}, "mean_difference": 0.243, "mean_absolute_difference_as_percent_of_the_mean_size": 41.5, "mean_absolute_difference_in_changes_between_members_as_percent_of_their_mean_size": 19.7}, "ωB97M-V against r²SCAN+rVV10": {"on_each_member's_sign": {"agree": 3, "disagree": 0}, "on_each_pair's_order": {"agree": 3, "disagree": 0}, "mean_difference": 0.0267, "mean_absolute_difference_as_percent_of_the_mean_size": 4.5, "mean_absolute_difference_in_changes_between_members_as_percent_of_their_mean_size": 2.8}, "RPBE against r²SCAN+rVV10": {"on_each_member's_sign": {"agree": 1, "disagree": 2}, "on_each_pair's_order": {"agree": 2, "disagree": 1}, "mean_difference": 1.04, "mean_absolute_difference_as_percent_of_the_mean_size": 176.7, "mean_absolute_difference_in_changes_between_members_as_percent_of_their_mean_size": 79.6}}}, {"quantity": "the adsorption energy, in eV", "methods_and_checks": ["A model of a step in thermal atomic layer etching. Materials and reagents are varied systematically, so this pair needn't be a known or workable etch. A star marks what is bound to the surface. Each gas is the one written molecule, though some would condense or form dimers, as those of Al and Ga do strongly. Plane-wave PAW DFT on slabs in the DFT code, with no zero-point terms. A learned potential proposed the structures, r²SCAN+rVV10 converged them, and any other method is a single point on those. This sort missed our check against the temperatures at which chlorosilanes begin to exchange Cl for F on fluoride powders, which tests only an order. Over 14 cases, the path's highest point over the free reagent in r²SCAN+rVV10 put 16 of 22 like pairs (73%) in the measured order, where the mark was 75% and chance gives 50%. No other reagent or sort of surface was tested. Si(CH₃)₄, which doesn't react, lay above SiCl₄ on 5 of the 5 fluorides that have both values, where the mark was 5 of 6. No single step's measured barrier was found. RPBE has no dispersion term, so can put a state that dispersion binds, as it does a large adsorbed molecule, far too high. The methods' agreement is therefore also counted without it. A search with twice the effort and another seed led DFT to a highest saddle or a product over 0.1 eV lower in 8 of 28 repeated cases (by up to 1.19 eV), and to another sort of outcome in 3. On bare oxides alone, it found a lower one in 4 of 7. "], "members": [{"member": "LiF(100)", "note": "F* + CH₃COCl → Cl* + CH₃COF. Its own record lists a doubt.", "r²SCAN+rVV10": -0.42, "HSE06-D3(BJ)": -0.5, "rev-vdW-DF2": -0.3, "RPBE": 0.23, "ωB97M-V": -0.39}, {"member": "fluorinated wurtzite ZnO(10-10), with 11.9 F per nm²", "note": "F* + CH₃COCl → Cl* + CH₃COF. It's on the prepared surface, which can rebuild to a lower form. Its own record lists a doubt.", "r²SCAN+rVV10": -0.8, "HSE06-D3(BJ)": -0.8, "rev-vdW-DF2": -0.7, "RPBE": -0.17, "ωB97M-V": -0.83}, {"member": "fluorinated α-Al₂O₃(0001), with 15.3 F per nm²", "note": "F* + CH₃COCl → Cl* + CH₃COF. Its own record lists a doubt.", "r²SCAN+rVV10": -0.29, "HSE06-D3(BJ)": -0.33, "rev-vdW-DF2": -0.25, "RPBE": 0.14, "ωB97M-V": -0.3}, {"member": "fluorinated β-Ga₂O₃(010), with 11.6 F per nm²", "note": "F* + CH₃COCl → Cl* + CH₃COF. Once the gas had left, the ligand moved to another atom. It's on the prepared surface, which can rebuild to a lower form. Its own record lists a doubt.", "r²SCAN+rVV10": -1.2, "HSE06-D3(BJ)": -1.1, "rev-vdW-DF2": -0.97, "RPBE": -0.13, "ωB97M-V": -1.2}, {"member": "β-ZrF₄(100)", "note": "F* + CH₃COCl → Cl* + CH₃COF. Its own record lists a doubt.", "r²SCAN+rVV10": -1.31, "HSE06-D3(BJ)": -1.18, "rev-vdW-DF2": -1.03, "RPBE": 0.02, "ωB97M-V": -1.35}], "agreement": {"margin": 0.03, "all methods but RPBE": {"on_each_member's_sign": {"agree": 5, "disagree": 0}, "on_each_pair's_order": {"agree": 10, "disagree": 0}}, "all methods": {"on_each_member's_sign": {"agree": 2, "disagree": 2, "too_close_to_tell": 1}, "on_each_pair's_order": {"agree": 6, "disagree": 4}}, "HSE06-D3(BJ) against r²SCAN+rVV10": {"on_each_member's_sign": {"agree": 5, "disagree": 0}, "on_each_pair's_order": {"agree": 10, "disagree": 0}, "mean_difference": 0.022, "mean_absolute_difference_as_percent_of_the_mean_size": 8.7, "mean_absolute_difference_in_changes_between_members_as_percent_of_their_mean_size": 19.9}, "rev-vdW-DF2 against r²SCAN+rVV10": {"on_each_member's_sign": {"agree": 5, "disagree": 0}, "on_each_pair's_order": {"agree": 10, "disagree": 0}, "mean_difference": 0.154, "mean_absolute_difference_as_percent_of_the_mean_size": 19.2, "mean_absolute_difference_in_changes_between_members_as_percent_of_their_mean_size": 21.6}, "ωB97M-V against r²SCAN+rVV10": {"on_each_member's_sign": {"agree": 5, "disagree": 0}, "on_each_pair's_order": {"agree": 10, "disagree": 0}, "mean_difference": -0.01, "mean_absolute_difference_as_percent_of_the_mean_size": 2.7, "mean_absolute_difference_in_changes_between_members_as_percent_of_their_mean_size": 6.0}, "RPBE against r²SCAN+rVV10": {"on_each_member's_sign": {"agree": 2, "disagree": 2, "too_close_to_tell": 1}, "on_each_pair's_order": {"agree": 6, "disagree": 4}, "mean_difference": 0.822, "mean_absolute_difference_as_percent_of_the_mean_size": 102.2, "mean_absolute_difference_in_changes_between_members_as_percent_of_their_mean_size": 79.4}}}, {"quantity": "the reaction energy, in eV", "methods_and_checks": ["A model of a step in thermal atomic layer etching. Materials and reagents are varied systematically, so this pair needn't be a known or workable etch. A star marks what is bound to the surface. Each gas is the one written molecule, though some would condense or form dimers, as those of Al and Ga do strongly. Plane-wave PAW DFT on slabs in the DFT code, with no zero-point terms. A learned potential proposed the structures, r²SCAN+rVV10 converged them, and any other method is a single point on those. This sort missed our check against the temperatures at which chlorosilanes begin to exchange Cl for F on fluoride powders, which tests only an order. Over 14 cases, the path's highest point over the free reagent in r²SCAN+rVV10 put 16 of 22 like pairs (73%) in the measured order, where the mark was 75% and chance gives 50%. No other reagent or sort of surface was tested. Si(CH₃)₄, which doesn't react, lay above SiCl₄ on 5 of the 5 fluorides that have both values, where the mark was 5 of 6. No single step's measured barrier was found. RPBE has no dispersion term, so can put a state that dispersion binds, as it does a large adsorbed molecule, far too high. The methods' agreement is therefore also counted without it. A search with twice the effort and another seed led DFT to a highest saddle or a product over 0.1 eV lower in 8 of 28 repeated cases (by up to 1.19 eV), and to another sort of outcome in 3. On bare oxides alone, it found a lower one in 4 of 7. "], "members": [{"member": "LiF(100)", "note": "F* + CH₃COCl → Cl* + CH₃COF. Its own record lists a doubt.", "r²SCAN+rVV10": 0.13, "HSE06-D3(BJ)": -0.06, "rev-vdW-DF2": 0.25, "RPBE": 0.33, "ωB97M-V": 0.03}, {"member": "fluorinated wurtzite ZnO(10-10), with 11.9 F per nm²", "note": "F* + CH₃COCl → Cl* + CH₃COF. It's on the prepared surface, which can rebuild to a lower form. Its own record lists a doubt.", "r²SCAN+rVV10": -0.71, "HSE06-D3(BJ)": -0.81, "rev-vdW-DF2": -0.64, "RPBE": -0.53, "ωB97M-V": -0.76}, {"member": "fluorinated α-Al₂O₃(0001), with 15.3 F per nm²", "note": "F* + CH₃COCl → Cl* + CH₃COF. The surface after is in the lowest form that was found with the ligand on that atom, and not the path's own. Its own record lists a doubt.", "r²SCAN+rVV10": 0.98, "rev-vdW-DF2": 0.99, "RPBE": 1.18, "HSE06-D3(BJ)": 0.79, "ωB97M-V": 0.84}, {"member": "fluorinated β-Ga₂O₃(010), with 11.6 F per nm²", "note": "F* + CH₃COCl → Cl* + CH₃COF. It's on the prepared surface, which can rebuild to a lower form. The surface after is in the lowest form that was found with the ligand on that atom, and not the path's own. Its own record lists a doubt.", "r²SCAN+rVV10": -0.55, "rev-vdW-DF2": -0.5, "RPBE": -0.34, "HSE06-D3(BJ)": -0.69, "ωB97M-V": -0.61}, {"member": "β-ZrF₄(100)", "note": "F* + CH₃COCl → Cl* + CH₃COF. Its own record lists a doubt.", "r²SCAN+rVV10": 0.09, "HSE06-D3(BJ)": 0.02, "rev-vdW-DF2": 0.16, "RPBE": 0.27, "ωB97M-V": 0.05}], "agreement": {"margin": 0.03, "all methods but RPBE": {"on_each_member's_sign": {"agree": 3, "disagree": 1, "too_close_to_tell": 1}, "on_each_pair's_order": {"agree": 9, "disagree": 1}}, "all methods": {"on_each_member's_sign": {"agree": 3, "disagree": 1, "too_close_to_tell": 1}, "on_each_pair's_order": {"agree": 9, "disagree": 1}}, "HSE06-D3(BJ) against r²SCAN+rVV10": {"on_each_member's_sign": {"agree": 3, "disagree": 1, "too_close_to_tell": 1}, "on_each_pair's_order": {"agree": 9, "disagree": 1}, "mean_difference": -0.138, "mean_absolute_difference_as_percent_of_the_mean_size": 28.0, "mean_absolute_difference_in_changes_between_members_as_percent_of_their_mean_size": 8.1}, "rev-vdW-DF2 against r²SCAN+rVV10": {"on_each_member's_sign": {"agree": 5, "disagree": 0}, "on_each_pair's_order": {"agree": 10, "disagree": 0}, "mean_difference": 0.064, "mean_absolute_difference_as_percent_of_the_mean_size": 13.0, "mean_absolute_difference_in_changes_between_members_as_percent_of_their_mean_size": 5.9}, "ωB97M-V against r²SCAN+rVV10": {"on_each_member's_sign": {"agree": 4, "disagree": 0, "too_close_to_tell": 1}, "on_each_pair's_order": {"agree": 9, "disagree": 0, "too_close_to_tell": 1}, "mean_difference": -0.078, "mean_absolute_difference_as_percent_of_the_mean_size": 15.9, "mean_absolute_difference_in_changes_between_members_as_percent_of_their_mean_size": 6.2}, "RPBE against r²SCAN+rVV10": {"on_each_member's_sign": {"agree": 5, "disagree": 0}, "on_each_pair's_order": {"agree": 10, "disagree": 0}, "mean_difference": 0.194, "mean_absolute_difference_as_percent_of_the_mean_size": 39.4, "mean_absolute_difference_in_changes_between_members_as_percent_of_their_mean_size": 2.0}}}]}